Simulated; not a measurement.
{"formula": "La2Cu2O2TeS", "space_group": "P4mm", "property": "point defect", "of": {"defect": "S vacancy"}, "method": {"name": "DD-RSH-CAM supercell at one k-point, with the atoms held where r²SCAN left them after a search in PBEsol, and corrected for its size", "program": "VASP 6.6.1, with our DFT code for the band gap and the permittivities, and pydefect 0.10.1 for the correction", "known_error": "Seven anion vacancies' levels were 0.2 eV from measured ones on average."}, "notes": ["Charges from +2 to −4 were calculated, in a supercell of 64 atoms whose images lie 11.5 Å apart. There, at one mean-value k-point, away from Γ, VASP relaxed 20 defect structures with PBEsol, and then, with r²SCAN, the best at each charge that the defect held. A relaxation stops, often at its first step in the second functional, once it is predicted to gain under 4 meV more in the first or 8 meV in the second, and that gain is counted. One that runs out of steps may have up to 50 meV left. The size correction (after Kumagai and Oba) uses a static permittivity of 17 to 23 by axis.", "The remaining notes are on the crystal's structure and ground state.", "r²SCAN puts Cu's and Ag's filled d levels too high, so such a compound's gap is typically 0.6 to 1.1 eV too narrow, and can close.", "With spin–orbit coupling a gap in r²SCAN is usually too narrow, so it needn't be nearer the real one than the gap without."], "caution": "Some of these results are doubtful; see the notes after them.", "structure": {"cell": {"a": 4.075, "c": 9.011}, "sites": [["La", "1a", 0, 0, 0], ["La", "1b", 0.5, 0.5, 0.2725], ["Cu", "2c", 0.5, 0, 0.6798], ["O", "2c", 0.5, 0, 0.1371], ["Te", "1a", 0, 0, 0.488], ["S", "1b", 0.5, 0.5, 0.8194]], "relaxed_in": "r²SCAN", "starting_structure": "a calculated one from the Open Quantum Materials Database"}, "values": {"host_band_gap_eV": 2.59, "stable_charges": [0, -1, -2], "transition_levels": [{"charges": "0/-1", "above_valence_band_eV": 2.09, "below_conduction_band_eV": 0.5}, {"charges": "-1/-2", "above_valence_band_eV": 2.21, "below_conduction_band_eV": 0.38}]}, "ground_state": {"method": "r²SCAN", "program": "our DFT code", "energy_above_hull_meV_per_atom": 25, "magnetic_order": "none"}, "notes_on_the_results": {"notes": ["VASP then ran DD-RSH-CAM on five of the defect's structures and on the perfect cell, with the atoms held. Those are the states that were stable in r²SCAN or might become so, and the hybrid hasn't tested any other charge. The valence-band top is the perfect cell's highest level, moved by r²SCAN's step from its k-point to the true top, and the gap of 2.6 eV is DD-RSH-CAM's by our DFT code. These values leave out spin–orbit coupling, which narrows the ground state's gap by 0.13 eV. DD-RSH-CAM's share of exact exchange falls from 100% at short range to 14% at long range, which is the inverse of the crystal's electronic permittivity, and is half way between at 0.4 Å. In our tests DD-RSH-CAM gives Cu₂O its measured gap, but makes those of CuCl, CuBr and CuI 0.5 to 0.8 eV too wide.", "As the Fermi level rises through the gap, the defect's charge goes from 0 to −1, then −2. (0/−1) lies 2.09 eV above the valence-band top and 0.50 eV below the conduction-band bottom. (−1/−2) lies 2.21 eV above the valence-band top and 0.38 eV below the conduction-band bottom. No positive state was found to be stable in the gap.", "Counting from the valence-band top, the study from r²SCAN's energies, in HSE06's gap of 2.3 eV, has (0/−2) at 1.70 eV. That puts (0/−2) 0.60 eV below HSE06's conduction-band bottom.", "At a charge of 0, one Cu atom nearby moves 1.2 Å towards the site, and then has 3 Cu at 2.40 to 2.47 Å and 2 Te at 2.70 Å. At a charge of −1, with one unpaired electron and 49% of the atoms' spin on three Cu and one La, one Cu atom nearby moves 2.2 Å, into the empty site, and then has 3 Cu at 2.40 Å and 2 La at 3.39 Å. At a charge of −2, one Cu atom nearby moves 2.3 Å, into the empty site, and then has 3 Cu at 2.31 to 2.40 Å and 1 La at 3.25 Å.", "Much of the conduction-band bottom lies on La, whose 4f levels r²SCAN misplaces, so the defect's levels are less sure than usual.", "At a charge of −1 and −2 it has in effect become Cu on S's site beside a vacancy of Cu. No barrier to that change was calculated, so a plain vacancy may persist, with other levels. Only the nearest neighbours are listed, so longer bonds may be left out.", "The charge −1 is stable by only 0.06 eV, which is within this method's error, so it may not be stable at all."]}, "run_times": {"this_property": ["Our DFT code, r²SCAN DFPT permittivity and Born charges with their ground state (8 atoms, 100 k-points, 324-point k-mesh for the density and further k-points of its own for the field's response): 74 s on 4 vCPUs (AMD EPYC).", "Our DFT code, RPA@r²SCAN dielectric matrix at one q-point with its ground state (8 atoms, 4 k-points, 1,343 empty bands, 150 eV screening cutoff): 19 s on 16 vCPUs (AMD EPYC).", "Our DFT code, DD-RSH-CAM single point (8 atoms, 64 k-points): 52 s on 16 vCPUs (Intel Xeon).", "Our DFT code, DD-RSH-CAM's screened stand-in single point with band energies (8 atoms, 64 k-points, bands at 1 k-point): 54 s on 16 vCPUs (AMD EPYC).", "Our DFT code, r²SCAN single point (8 atoms, 64 k-points): 10 s on 4 vCPUs (AMD EPYC).", "Our DFT code, HSE06 single point with band energies (8 atoms, 64 k-points, bands at 1 k-point): 45 s on 16 vCPUs (AMD EPYC).", "Our DFT code, r²SCAN single point with band energies (8 atoms, 128 k-points, bands at 4 k-points): 12 s on 4 vCPUs (AMD EPYC).", "Our DFT code, r²SCAN DFPT Γ-point phonons, permittivity and Born charges with their ground state (8 atoms, 100 k-points, 324-point k-mesh for the density and further k-points of its own for the field's response): 37 s on 16 vCPUs (AMD EPYC).", "pydefect, finite-size charge corrections, 26 runs: 2 to 4 s each on 4 vCPUs, summing to 63 s.", "Its runs, timed or not, include those on the perfect crystal, and the semilocal search for the defect's structures."]}}